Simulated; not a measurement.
{"formula": "Ti2Ni2RhIrAl2", "space_group": "P-4m2", "property": "orbital make-up of the electronic states", "method": {"name": "r²SCAN, with Löwdin's projections of the states", "program": "our DFT code", "known_error": "In our tests on 61 crystals, our DFT code and VASP agreed within 0.05 eV on a centre and 1 point on a share nine times in ten, but another choice of orbitals often changes a share by 10 to 60% of itself, and typically moves a centre by 0.1 eV, or by 0.3 for an early metal's d and 0.7 for a metal's p."}, "notes": ["Our DFT code projects the states on free atoms' orbitals, made orthogonal by Löwdin's method, and our own script averages over energy, so counts and shares are approximate.", "A shell's centre is the mean energy of the middle 80% of its filled states, over all its element's atoms, and its marks are the means around their 10% and 90% points. Its count includes its share of the bonds, so a formally empty shell has one too.", "Energies are from the valence-band top, and states are counted down to −12 eV, or −17 for Ti 3d and Al 3p. A shell may have gaps between its marks, so its centre is a mean and needn't be a level. Weight in a distant band can pull a mark far out, and the centre too.", "The shares of the highest filled and the lowest empty state are means over any states that are degenerate with them. Those within 0.3 eV can differ, since a flatter band nearby can outweigh that state.", "The rest of the states lies in shells that aren't named, such as most elements' outer s, or in no orbital, as between the atoms. Most metals' empty p shells aren't projected on, so their neighbours' counts and shares take in part of that weight.", "These states are calculated without spin–orbit coupling, which would split Ir 5d.", "The remaining notes are on the crystal's structure and ground state.", "r²SCAN can choose the wrong magnetic order, or give one to a crystal that really has none."], "caution": "The crystal's structure or ground state is in some doubt; see the notes after the results.", "structure": {"cell": {"a": 4.241, "c": 5.992}, "sites": [["Ti", "2g", 0, 0.5, 0.2493], ["Ni", "1a", 0, 0, 0], ["Ni", "1c", 0.5, 0.5, 0.5], ["Rh", "1b", 0.5, 0.5, 0], ["Ir", "1d", 0, 0, 0.5], ["Al", "2g", 0, 0.5, 0.7517]], "relaxed_in": "r²SCAN", "starting_structure": "a calculated one from the Open Quantum Materials Database"}, "values": {"filled_shells": {"Ti 3d": {"electrons_per_atom": 2.9, "centre_eV": -2.73, "lower_mark_eV": -5.4, "upper_mark_eV": -0.4}, "Ni 3d": {"electrons_per_atom": 8.8, "centre_eV": -2.57, "lower_mark_eV": -4.1, "upper_mark_eV": -1.3}, "Rh 4d": {"electrons_per_atom": 8.4, "centre_eV": -3.43, "lower_mark_eV": -5.1, "upper_mark_eV": -1.7}, "Ir 5d": {"electrons_per_atom": 8.1, "centre_eV": -3.73, "lower_mark_eV": -5.5, "upper_mark_eV": -1.9}, "Al 3p": {"electrons_per_atom": 2.5, "centre_eV": -3.83, "lower_mark_eV": -6.4, "upper_mark_eV": -0.9}}, "shares_within_0.3_eV_of_the_valence_band_top_percent": {"Ti 3d": 35, "Ni 3d": 23, "Al 3p": 16, "Ir 5d": 9, "Rh 4d": 8, "the rest": 9}, "shares_within_0.3_eV_of_the_conduction_band_bottom_percent": {"Ni 3d": 35, "Ti 3d": 30, "Rh 4d": 11, "Al 3p": 10, "Ir 5d": 8, "the rest": 7}, "shares_of_the_highest_filled_state_percent": {"Ti 3d": 54, "Ni 3d": 18, "Al 3p": 11, "Rh 4d": 6, "Ir 5d": 5, "the rest": 6}, "shares_of_the_lowest_empty_state_percent": {"Ni 3d": 36, "Rh 4d": 32, "Al 3p": 10, "Ir 5d": 8, "Ti 3d": 4, "the rest": 10}}, "ground_state": {"method": "r²SCAN", "program": "our DFT code", "energy_above_hull_meV_per_atom": 8, "magnetic_order": "antiferromagnetic"}, "notes_on_the_results": {"notes": ["The remaining notes are on the crystal's structure and ground state.", "Calculated moments can open a gap as narrow as this crystal's in one that is really a metal, as r²SCAN's do in TaSe₂, though a real gap may also be wider."]}, "run_times": {"this_property": ["Our DFT code, r²SCAN single point with density of states (16 atoms, 175 k-points, 832-point k-mesh for the density of states, spin-polarised): 1.7 min on 16 vCPUs (AMD EPYC)."]}}